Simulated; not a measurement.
{"formula": "FrCoBr3", "space_group": "P6_3/mmc", "property": "effective masses", "method": {"name": "r²SCAN+U+rVV10 without spin–orbit coupling or phonons, as the bare bands' conductivity masses, averaged over each edge's carriers at 300 K", "program": "The DFT code and BoltzTraP2 26.3.1", "known_error": "We have no test on magnets or on bands as narrow as its electrons', whose masses depend strongly on the functional and the U, and whose real carriers often hop as small polarons."}, "notes": ["A carrier's mass is the harmonic mean over directions.", "The distance to the next band is the least at one k-point, among the states within 0.1 eV of the edge.", "The masses are averaged over magnetic domains.", "Spin–orbit coupling on its heavy atoms can change the masses markedly.", "Spin–orbit coupling splits a degenerate valence top, and can make the holes' density-of-states mass lighter.", "The moments are held in their order, which a real crystal may have lost at 300 K. Another order, even of nearly the same energy, can halve or double a heavy mass.", "These masses can depend strongly on the U, and with the same U two codes differed by a quarter in one of our tests. Real carriers in such a crystal may hop as small polarons, which are left out.", "The remaining notes are on the crystal's structure and ground state.", "Nearly all the compounds of Fr from which the hull is built are copies of like elements' compounds, so a missing competing phase is likelier than usual.", "In our tests on five chlorides and bromides, the gap in r²SCAN with a U was up to 1.5 eV too narrow.", "With spin–orbit coupling a gap in r²SCAN+U+rVV10 is usually too narrow, so it needn't be nearer the real one than the gap without.", "r²SCAN+U+rVV10 can choose the wrong magnetic order, or give one to a crystal that really has none."], "values": {"electron_mass_mₑ": 25, "electron_masses_by_direction_mₑ": {"in the ab plane": 32, "along c": 18}, "electron_density_of_states_mass_mₑ": 11, "effective_density_of_conduction_states_at_300_K_per_cm3": 9.4e+20, "distance_to_the_next_conduction_band_of_its_spin_eV": 0.0, "hole_mass_mₑ": 2.2, "hole_masses_by_direction_mₑ": {"in the ab plane": 2.1, "along c": 2.4}, "hole_density_of_states_mass_mₑ": 4.6, "effective_density_of_valence_states_at_300_K_per_cm3": 2.5e+20, "distance_to_the_next_valence_band_of_its_spin_eV": 0.0}, "structure": {"cell": {"a": 7.593, "c": 6.286}, "sites": [["Fr", "2c", "1/3", "2/3", 0.25], ["Co", "2a", 0, 0, 0], ["Br", "6h", 0.8415, 0.683, 0.25]], "relaxed_in": "r²SCAN+U+rVV10 (U = 2.3 eV on Co)", "starting_structure": "a guess, made by putting other elements into another crystal's structure, with its cell estimated from like compounds, by learned potentials and a fit to DFT's volumes"}, "ground_state": {"method": "r²SCAN+U+rVV10", "program": "dft", "energy_above_hull_meV_per_atom": 0, "magnetic_order": "antiferromagnetic"}, "notes_on_the_results": {"notes": ["Two bands of one spin meet at the valence top, to within 5 meV.", "The magnetic cell is twice as large as the crystal's primitive cell. That folds the bands, so the next band can be the same one, brought from another wavevector."]}, "run_times": {"this_property": ["r²SCAN+U+rVV10 single point with band energies, 7 runs (20 atoms, 108 k-points, spin-polarised): from 57 s (bands at 1 k-point) to 4.9 min (bands at 251 k-points) on 16 vCPUs (Intel Xeon), summing to 21 min.", "BoltzTraP2, band interpolation and Boltzmann transport (20 atoms, 20 bands, 496 irreducible k-points): 10 s on 4 vCPUs (Intel Xeon).", "Together these used 5.6 vCPU-hours."]}}